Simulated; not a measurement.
{"formula": "ZnGa2Sn2", "space_group": "P4/mbm", "property": "optical response and colour of a metal", "method": {"name": "r²SCAN", "program": "dft", "known_error": "In our tests on 21 metals, its reflectance near 633 nm missed the measured one by 4 percentage points in the median, but by 19 to 28 in copper, TiN and AuAl₂, and in an earlier test by 38 in VN."}, "notes": ["The spectrum is that of independent particles, without local fields or spin–orbit coupling. The free electrons' damping isn't calculated, but taken as 0.1 eV. The transitions between bands are smeared by 0.1 eV, and their lifetimes, which would smooth peaks and dips, are left out.", "A reflectance is a flat surface's at normal incidence, and the colour is that of its mirror reflection in daylight. They and ε are means over polarisations. The film is free-standing and has that mean ε, and the sunlight is AM1.5G. The sphere is far smaller than the wavelength, and a value for a range is a mean over photon energy.", "The lowest plasmon is taken as the first energy at which ε₁ rises through zero with an ε₂ under 2, or under 5 if that zero is sharp. The strongest peak of energy loss can lie far higher. Over 8 eV ε₁ often grazes zero, so the plasmon can be many eV wide, and another zero could have counted. Its energy hasn't been tested against measurement.", "The remaining notes are on the crystal's structure and ground state.", "r²SCAN puts grey tin, the reference for Sn, about 0.1 eV per atom too far below white tin, the metal (against the real difference in Mehl et al., arXiv:2010.07168). So a metal's formation energy can be about 0.1 eV too high for each Sn atom, as our fit to measured intermetallics also finds, with a wide scatter. That changes its energy above the hull only where elemental Sn is a competing phase."], "caution": "The crystal's structure or ground state is in some doubt; see the notes after the results.", "values": {"unscreened_plasma_energy_of_free_electrons_eV": 7.03, "least_unscreened_plasma_energy_over_polarisations_eV": 6.76, "polarisation_of_plasmon_and_onset": "along c", "lowest_plasmon_eV": 13.28, "interband_onset_eV": null, "reflectance_percent": {"450 nm": 84, "550 nm": 86, "633 nm": 87, "650 nm": 88}, "permittivity_at_633_nm": {"ε1": -35, "ε2": 16}, "interband_ε2": {"0.5 eV": 213, "0.75 eV": 142, "1 eV": 108, "1.25 eV": 55, "1.5 eV": 32, "2 eV": 15, "3 eV": 7.0, "5 eV": 3.2}, "plasmonic_quality_−ε1/ε2_at_633_nm": 2.2, "colour_CIELAB": {"L*": 94, "a*": 0, "b*": 2, "C*": 2}, "sunlight_absorbed_by_an_opaque_piece_percent": 13, "daylight_through_a_10_nm_film_percent": 17, "width_of_hyperbolic_range_eV": 0.0, "absorption_of_a_small_sphere_in_water_um2_per_um3": {"400 to 700 nm": 6.8, "700 to 1350 nm": 1.0}, "mean_interband_ε2_from_800_to_2500_nm": 101}, "structure": {"cell": {"a": 6.433, "c": 5.456}, "sites": [["Zn", "2a", 0, 0, 0], ["Ga", "4g", 0.137, 0.637, 0], ["Sn", "4h", 0.2235, 0.7235, 0.5]], "relaxed_in": "r²SCAN", "starting_structure": "a calculated one from the Alexandria database"}, "ground_state": {"method": "r²SCAN", "program": "dft", "energy_above_hull_meV_per_atom": 185, "magnetic_order": "none"}, "notes_on_the_results": {"notes": ["The free electrons' plasma energy is 7.03 eV (6.8 across c and 7.5 along c). The plasmon is given for light polarised along c, where the crystal conducts best. With the transitions between bands, the lowest plasmon lies at 13.28 eV, where that polarisation's ε₁ rises through zero and ε₂, with the free electrons' part, is 0.22.", "For light polarised along c, the ε₂ of the transitions between bands is already over 1 at 0.3 eV, the lowest energy that is looked at, so no onset is given. A clear window, in which it stays under 1 just above the plasmon, is looked for only where the plasmon lies under 5 eV.", "At 633 nm, depending on the polarisation, it reflects 87% across c and 89% along c, a contrast of 2 points.", "The absorption of a small sphere of it in water has no strong, clear peak between 0.5 and 5 eV, but rises to 84 μm² per μm³ by 5 eV. The sphere's plasmon needs ε₁ near −3.5 and a small ε₂.", "The remaining notes are on the crystal's structure and ground state.", "The crystal's relaxation moved far from the starting structure."]}, "run_times": {"this_property": ["r²SCAN single point with independent-particle optics (10 atoms, 250 k-points, 132 bands, k·p interpolation between the k-points): 4.0 min on 4 vCPUs (Intel Xeon)."]}}